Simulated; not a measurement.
{"formula": "TlSb", "space_group": "C2/m", "property": "Mössbauer parameters", "of": {"nucleus": "121Sb"}, "method": {"name": "r²SCAN+rVV10", "program": "dft", "known_error": "In our tests its isomer shifts missed 16 measured ones by 0.5 mm/s on average, and its quadrupole couplings missed 83 measured ones of various elements, three of them Sb's, by 10% in the median."}, "notes": ["The parameters are for atoms at rest. Velocities are for the γ ray of 37.13 keV. The coupling is eQVzz, for the ground level's tabulated quadrupole moment Q of −543 mb (Stone, IAEA, INDC(NDS)-0833, 2021).", "The isomer shift is against InSb, from the density at the nucleus by a straight line that is fitted to the measured shifts of 16 sites. In our tests that line put InSb itself at +0.47 mm/s, and not at zero. How well it ranks similar crystals hasn't been tested.", "Spin–orbit coupling is left out, which can move the gradients at and beside Tl and Sb. In our tests it moved some heavy elements' by next to nothing, and Bi's in Bi₂Se₃ by over half."], "structure": {"cell": {"a": 12.651, "b": 4.065, "c": 5.167, "beta": 108.51}, "sites": [["Tl", "4i", 0.0994, 0, 0.315], ["Sb", "4i", 0.3304, 0, 0.1339]], "relaxed_in": "r²SCAN+rVV10", "starting_structure": "a calculated one from the Alexandria database"}, "values": {"sites": {"Sb": {"isomer_shift_mm_per_s": -2.16, "quadrupole_coupling_mm_per_s": 8.33, "Vzz_1e21_V_per_m2": -19.0, "asymmetry": 0.36, "Vzz_axis": "at 86° to its shortest bond (to Sb)"}}}, "ground_state": {"method": "r²SCAN+rVV10", "program": "dft", "energy_above_hull_meV_per_atom": 31, "magnetic_order": "none"}, "notes_on_the_results": {"notes": ["By Löwdin's projections, Sb's valence shell holds 1.69 s and 3.19 p electrons, of which the p orbital along the axis of Vzz holds 1.20 electrons, and the two across it 0.99 each on average. These counts move charge from anions to cations, so they compare only between sites with like neighbours, and to about 0.03 electron. In our tests such counts followed large changes of a gradient, but not always those of about 10%. In a few test crystals an s electron was worth about −19 mm/s of shift, and a p electron +1."]}, "run_times": {"this_property": ["r²SCAN+rVV10 single point with electric field gradients, 2 runs (4 atoms): 23 s (3,600 k-points) and 51 s (9,000 k-points) on 16 vCPUs (Intel Xeon).", "r²SCAN+rVV10 single point (4 atoms, 1,944 k-points): 22 s on 16 vCPUs (Intel Xeon).", "Together these used 26 vCPU-minutes."]}}